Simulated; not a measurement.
{"formula": "Rb2GeS3", "space_group": "C2/m", "property": "band gap", "method": {"name": "HSE06, without phonons or spin–orbit coupling, but for the values that name the coupling", "program": "dft", "known_error": "In our tests on 150 semiconductors to which it gave 1 to 4 eV, HSE06 missed the measured gap by 0.3 eV on average, and was up to about 1 eV too narrow in ionic ones."}, "notes": ["Coordinates of k are in the reciprocal axes of the conventional cell."], "caution": "The crystal's structure or ground state is in some doubt; see the notes after the results.", "structure": {"cell": {"a": 13.328, "b": 6.864, "c": 9.581, "beta": 124.89}, "sites": [["Rb", "4i", 0.082, 0, 0.3626], ["Rb", "4i", 0.3059, 0, 0.1844], ["Ge", "4i", 0.3804, 0, 0.8144], ["S", "4g", 0, 0.2552, 0], ["S", "4i", 0.2035, 0, 0.7739], ["S", "4i", 0.3873, 0, 0.5949]], "relaxed_in": "r²SCAN+rVV10", "starting_structure": "a measured one from the Crystallography Open Database"}, "values": {"band_gap_eV": 3.39, "gap_type": "indirect", "valence_top_at": "Γ", "conduction_bottom_at": "zone-boundary point k = (1, 0, −0.5)", "least_direct_gap_eV": 3.48, "least_direct_gap_at": "zone-boundary point k = (1, 0, −0.5)", "band_gap_with_spin_orbit_eV": 3.39}, "ground_state": {"method": "r²SCAN+rVV10", "program": "dft", "energy_above_hull_meV_per_atom": 0, "band_gap_eV": 2.63, "magnetic_order": "none"}, "notes_on_the_results": {"notes": ["Spin–orbit coupling doesn't change the gap in r²SCAN on this structure, and so is taken not to change HSE06's.", "The remaining notes are on the crystal's structure and ground state.", "Learned potentials relaxed some other structures of this formula and put them higher, and DFT didn't calculate them, so one may still be lower."]}, "run_times": {"this_property": ["HSE06 single point with band energies (12 atoms, 30 k-points, bands at 4 k-points): 18 s on 16 vCPUs (AMD EPYC).", "r²SCAN single point, 2 runs (12 atoms): 7 s (30 k-points) and 13 s (108 k-points) on 4 vCPUs (AMD EPYC).", "r²SCAN single point with band energies (12 atoms, 30 k-points, bands at 69 k-points): 7 s on 16 vCPUs (AMD EPYC).", "r²SCAN single point with band energies (12 atoms, 30 k-points, bands at 11 k-points): 9 s on 4 vCPUs (AMD EPYC).", "r²SCAN+SOC single point with band energies (12 atoms, 30 k-points, with a search for the band edges over many further k-points): 16 s on 16 vCPUs (AMD EPYC).", "Together these used 13 vCPU-minutes.", "Of these, the runs added for a study of the band edges with spin–orbit coupling (methods run: r²SCAN, r²SCAN+SOC) used 8.1 vCPU-minutes.", "A calculation may also rest on runs that weren't added for it."]}}